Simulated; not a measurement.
{"formula": "W2Fe3Ir4", "space_group": "C2/m", "property": "orbital make-up of the electronic states", "method": {"name": "r²SCAN, with Löwdin's projections of the states", "program": "our DFT code", "known_error": "In our tests on 61 crystals, our DFT code and VASP agreed within 0.05 eV on a centre and 1 point on a share nine times in ten, but another choice of orbitals often changes a share by 10 to 60% of itself, and typically moves a centre by 0.1 eV, or by 0.3 for an early metal's d and 0.7 for a metal's p."}, "notes": ["Our DFT code projects the states on free atoms' orbitals, made orthogonal by Löwdin's method, and our own script averages over energy, so counts and shares are approximate.", "A shell's centre is the mean energy of the middle 80% of its filled states, over all its element's atoms, and its marks are the means around their 10% and 90% points. Its count includes its share of the bonds, so a formally empty shell has one too.", "Energies are from the Fermi level, and states are counted down to −12 eV, or −17 for W 5d. A shell may have gaps between its marks, so its centre is a mean and needn't be a level. Weight in a distant band can pull a mark far out, and the centre too.", "Densities of states are of both spins, and are converged to about 5%, except beside narrow peaks and in dips. Those at the Fermi level are averaged over about 0.1 eV, so beside a steep edge they take in its tail.", "The rest of the states lies in shells that aren't named, such as most elements' outer s, or in no orbital, as between the atoms. Most metals' empty p shells aren't projected on, so their neighbours' counts and shares take in part of that weight.", "These states are calculated without spin–orbit coupling, which would split Ir 5d and W 5d.", "The remaining notes are on the crystal's structure and ground state.", "r²SCAN puts the magnetic metals Cr, Fe and Co too low in energy beside many of their compounds, so one that has been made can seem unstable, most of all where that element is among its competing phases.", "r²SCAN can give a metal moments that are too large, or that the real one lacks, and can choose the wrong order."], "values": {"filled_shells": {"W 5d": {"electrons_per_atom": 4.9, "centre_eV": -3.46, "lower_mark_eV": -6.2, "upper_mark_eV": -0.8}, "Fe 3d": {"electrons_per_atom": 6.6, "centre_eV": -3.02, "lower_mark_eV": -5.4, "upper_mark_eV": -0.8}, "Ir 5d": {"electrons_per_atom": 7.9, "centre_eV": -3.67, "lower_mark_eV": -6.1, "upper_mark_eV": -1.1}}, "states_at_the_fermi_level_per_eV_per_atom": 0.64, "mean_states_per_eV_per_atom_in_ranges_from_the_fermi_level": {"−1.5 to 0 eV": 0.91, "−0.3 to 0 eV": 0.66, "0 to 0.3 eV": 0.58, "0 to 1.5 eV": 0.77}, "shares_at_the_fermi_level_percent": {"Fe 3d": 38, "Ir 5d": 32, "W 5d": 20, "the rest": 10}, "states_at_the_fermi_level_per_eV_per_atom_of_its_element": {"W 5d": 0.58, "Fe 3d": 0.72, "Ir 5d": 0.46}}, "structure": {"cell": {"a": 8.526, "b": 3.799, "c": 8.066, "beta": 107.17}, "sites": [["W", "4i", 0.3334, 0, 0.7796], ["Fe", "2a", 0, 0, 0], ["Fe", "4i", 0.3349, 0, 0.4438], ["Ir", "4i", 0.0045, 0, 0.3375], ["Ir", "4i", 0.3354, 0, 0.1117]], "relaxed_in": "r²SCAN", "starting_structure": "a calculated one from the Alexandria database"}, "ground_state": {"method": "r²SCAN", "program": "our DFT code", "energy_above_hull_meV_per_atom": 102, "magnetic_order": "ferromagnetic"}, "notes_on_the_results": {"notes": ["Within 1.5 eV of the Fermi level the density of states, per eV and atom and averaged over about 0.1 eV, is highest (1.13) at +1.35 eV. Within 1.5 eV of the Fermi level it is lowest (0.56) at +0.20 eV."]}, "run_times": {"this_property": ["Our DFT code, r²SCAN single point with density of states (9 atoms, 500 k-points, 3,249-point k-mesh for the density of states, spin-polarised): 86 s on 16 vCPUs (AMD EPYC)."]}}